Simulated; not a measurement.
{"formula": "PdPtAuSn", "space_group": "I-4m2", "property": "Bader charges", "method": {"name": "r²SCAN, with Bader's analysis of the density", "program": "our DFT code", "known_error": "In our tests on over 100 crystals, our DFT code's and VASP's mean charges of an element differed by 0.01 e in the median, and by about 0.3 e at most, in perchlorates, where our DFT code's match a calculation with all the electrons."}, "notes": ["A Bader charge is not an oxidation state: in a salt it's usually smaller, and in an alloy it also counts how the atoms share the space.", "Our own script averages the atoms' charges, and gives any maximum of the density on a bond between two like atoms of a non-metal or metalloid to those atoms.", "Electrons between the atoms, as in an electride, count as an atom's unless the density has a maximum there.", "The values leave out spin–orbit coupling."], "structure": {"cell": {"a": 4.19, "c": 7.705}, "sites": [["Pd", "2a", 0, 0, 0], ["Pt", "2b", 0, 0, 0.5], ["Au", "2c", 0, 0.5, 0.25], ["Sn", "2d", 0, 0.5, 0.75]], "relaxed_in": "r²SCAN", "starting_structure": "a calculated one from the Alexandria database"}, "values": {"mean_charges_e": {"Pd": -0.16, "Pt": -0.55, "Au": -0.28, "Sn": 0.99}, "mean_basin_volumes_Å3": {"Pd": 15.8, "Pt": 18.7, "Au": 17.8, "Sn": 15.3}}, "ground_state": {"method": "r²SCAN", "program": "our DFT code", "energy_above_hull_meV_per_atom": 99, "magnetic_order": "none"}, "run_times": {"this_property": ["Our DFT code, r²SCAN single point with Bader charges (4 atoms, 3,456 k-points): 55 s on 4 vCPUs (Intel Xeon)."]}}